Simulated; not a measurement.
{"formula": "CeI2F", "space_group": "P6_3/mmc", "property": "band gap and magnetic moments under pressure", "method": {"name": "r²SCAN+rVV10, from cells of slightly less and more volume with the shape and atoms relaxed, at 0 K", "program": "dft", "known_error": "In our tests of r²SCAN on nine mostly stiff crystals without moments, the gap's dE/d ln V was on average 1.0 eV from the measured one and its dE/dP 7 meV per GPa, though a soft crystal's error per GPa can be many times that, and those tests say nothing of a magnet's slopes."}, "notes": ["Its molecules, chains or layers are only weakly bound to one another, so the modulus, and any slope per GPa, is rough.", "The slopes leave out spin–orbit coupling, which can change them.", "The remaining notes are on the crystal's structure and ground state.", "r²SCAN leaves the 4f electron of trivalent Ce at the Fermi level, which can make an insulator a metal. A partly filled 4f shell has several states in r²SCAN, and a calculation can end in one that is up to 0.1 eV per atom above the lowest.", "r²SCAN+rVV10 can choose the wrong magnetic order, or give one to a crystal that really has none."], "caution": "Some of these results are doubtful; see the notes after them.", "values": {"gap_slope_with_pressure_meV_per_GPa": -11.5, "gap_slope_with_log_volume_eV": 0.26, "least_direct_gap_slope_with_log_volume_eV": 0.26, "log_moment_slope_with_log_volume": 0.03, "hydrostatic_bulk_modulus_GPa": 22.4}, "structure": {"cell": {"a": 4.241, "c": 15.665}, "sites": [["Ce", "2b", 0, 0, 0.25], ["I", "4f", "1/3", "2/3", 0.6088], ["F", "2c", "1/3", "2/3", 0.25]], "relaxed_in": "r²SCAN+rVV10", "starting_structure": "a calculated one, made by putting other elements into a structure from the Materials Project or the Crystallography Open Database and relaxing it with the learned potential PET-OMat"}, "ground_state": {"method": "r²SCAN+rVV10", "program": "dft", "energy_above_hull_meV_per_atom": 0, "band_gap_eV": 0.93, "band_gap_with_spin_orbit_eV": 0.87, "magnetic_order": "antiferromagnetic", "kind_of_order_is_decided_in_this_method": false}, "notes_on_the_results": {"notes": ["With 2% less and more volume (steps of 0.02 in ln V), and the shape and atoms relaxed, in the same magnetic order, the pressure changes by +0.50 and −0.39 GPa, which is a bulk modulus of 22.4 GPa. Each 1% of volume changes a by 0.14% and c by 0.72%.", "The r²SCAN+rVV10 gap changes by −5 meV when squeezed and by +5 meV when stretched, so dE/d ln V is 0.26 eV and dE/dP is −11.5 meV per GPa.", "The gap stays direct, so the least direct gap has nearly the same slope.", "The integral of the spin density's size, which is 0.27 μB per atom, changes by −0.06% when squeezed and by +0.06% when stretched, so d ln m/d ln V is 0.03.", "A small strain leads to a lower energy, so the structure may be unstable, and these results are for it with its symmetry kept.", "A slope of under 1 eV in the volume is within the method's error, so even its sign is unsure.", "The remaining notes are on the crystal's structure and ground state.", "The magnetic order is undecided, since the states that were compared may fill their orbitals differently.", "In its magnetic order, a distortion shifts atoms by up to 0.04 Å, which is averaged out in the structure that is given.", "Beside the open 4f shell of trivalent Ce, the gap in r²SCAN+rVV10 usually opens at the 4f levels, and one of this size was typically a third of HSE06's in our tests."]}, "run_times": {"this_property": ["r²SCAN+rVV10 relaxation in a fixed cell, 6 runs (16 atoms, 80 k-points, spin-polarised): from 37 s (1 step) to 3.0 min (5 steps) on 16 vCPUs, summing to 11 min.", "r²SCAN+rVV10 single point with band energies, 3 runs (16 atoms, 80 k-points, bands at 34 k-points, spin-polarised): 28 to 43 s each on 16 vCPUs (AMD EPYC), summing to 1.8 min.", "Together these used 3.3 vCPU-hours."]}}